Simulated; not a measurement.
{"formula": "Na2AgSb", "space_group": "Cmcm", "property": "lattice thermal conductivity", "of": {"temperature_K": 300}, "method": {"name": "the phonons' Boltzmann equation with three-phonon, four-phonon and isotope scattering, and wave-like tunnelling between branches, on forces from r²SCAN+rVV10", "program": "The DFT code, phono3py 4.13 and FourPhonon 1.3, with our own scripts for the force constants", "known_error": "In our test of r²SCAN near 300 K on 44 crystals that are bonded in three dimensions, it lay typically 13% above single crystals' measured values and 50% above polycrystals', and one in ten was off by a factor of 2."}, "notes": ["The conductivity is a mean over directions, for the perfect lattice as it is at 0 K, whether or not that survives to this temperature.", "The force constants were fitted to the forces in 140 randomly displaced supercells, with Born charges found by perturbation theory with r²SCAN.", "The strongest bonds set the cubic forces' share, which says little of a loosely held atom.", "The carriers' medians are weighted by the heat that each mode carries, and that of the free path needn't be the product of the other two. These medians follow whichever modes still carry the heat, so more scattering can raise them.", "Branches are counted from the lowest at each wavevector.", "The phonons' mesh has 1,386 wavevectors, and a listed mode's share of the heat is that of all its equivalent wavevectors together. The modes nearest Γ also stand for the longer waves that the mesh misses, so their shares, and those of the lowest frequencies, depend on the mesh.", "Tunnelling between branches is in the conductivity, and is left out of the shares of the heat and of the medians.", "Wavevectors q are in the reciprocal axes of the conventional cell.", "The values leave out spin–orbit coupling.", "The remaining notes are on the crystal's structure and ground state.", "Without spin–orbit coupling, a narrow gap in r²SCAN+rVV10 of a compound of Sb, Te, Hg or Tl can be too wide as well as too narrow."], "caution": "The crystal's structure or ground state is in some doubt; see the notes after the results.", "values": {"conductivity_W_per_m_K": 1.4, "conductivity_by_axis_W_per_m_K": {"a": 1.1, "b": 1.2, "c": 1.9}, "isotopically_pure_conductivity_W_per_m_K": 1.4, "conductivity_in_100_nm_grains_W_per_m_K": 1.1, "conductivity_by_axis_within_one_100_nm_grain_W_per_m_K": {"a": 0.81, "b": 0.82, "c": 1.5}, "frequency_below_which_heat_is_carried_in_100_nm_grains_cm-1": {"50%": 38, "90%": 117}, "percent_of_heat_by_the_lowest_three_branches_in_100_nm_grains": 66, "lattice_thermal_diffusivity_mm2_per_s": 0.89, "isochoric_heat_capacity_MJ_per_m3_K": 1.57, "heat_carriers": {"median_free_path_nm": 20, "median_speed_km_per_s": 1.8, "median_lifetime_ps": 10, "percent_of_heat_capacity_that_carries_half_the_heat": 0.9}, "frequency_below_which_heat_is_carried_cm-1": {"50%": 32, "90%": 97}, "percent_of_heat_by_frequency_cm-1": {"0 to 20": 27, "20 to 40": 38, "40 to 60": 14, "60 to 80": 8, "80 to 100": 4, "100 to 120": 3, "120 to 140": 2, "over 140": 5}, "percent_of_heat_by_branch": {"1": 23, "2": 27, "3": 24, "4": 1, "5": 5, "6": 4, "7 to 24": 16}, "modes_that_carry_the_most_heat": [{"branch": 3, "at": "q = (0, 1/9, 0)", "equivalent_wavevectors": 2, "frequency_cm-1": 17, "speed_km_per_s": 3.4, "lifetime_ps": 66, "percent_of_heat": 2.9}, {"branch": 2, "at": "q = (1/7, 1/9, 0)", "equivalent_wavevectors": 4, "frequency_cm-1": 16, "speed_km_per_s": 2.2, "lifetime_ps": 71, "percent_of_heat": 2.5}, {"branch": 3, "at": "q = (1/7, 0, 0)", "equivalent_wavevectors": 2, "frequency_cm-1": 18, "speed_km_per_s": 3.3, "lifetime_ps": 49, "percent_of_heat": 2.3}, {"branch": 3, "at": "q = (1/7, 1/9, 1/11)", "equivalent_wavevectors": 8, "frequency_cm-1": 29, "speed_km_per_s": 3.2, "lifetime_ps": 17, "percent_of_heat": 2.3}, {"branch": 2, "at": "q = (1/7, 1/9, 1/11)", "equivalent_wavevectors": 8, "frequency_cm-1": 20, "speed_km_per_s": 2.5, "lifetime_ps": 29, "percent_of_heat": 2.2}, {"branch": 3, "at": "q = (0, 1/9, 1/11)", "equivalent_wavevectors": 4, "frequency_cm-1": 27, "speed_km_per_s": 3.5, "lifetime_ps": 23, "percent_of_heat": 2.1}, {"branch": 2, "at": "q = (0, 0, 1/11)", "equivalent_wavevectors": 2, "frequency_cm-1": 13, "speed_km_per_s": 2.3, "lifetime_ps": 69, "percent_of_heat": 1.6}, {"branch": 2, "at": "q = (0, 1/9, 0)", "equivalent_wavevectors": 2, "frequency_cm-1": 11, "speed_km_per_s": 2.3, "lifetime_ps": 79, "percent_of_heat": 1.6}], "heat_capacity_weighted_anharmonic_linewidth_percent_of_frequency": 3.8, "cubic_forces_at_classical_thermal_displacements_percent_of_harmonic": 26, "four_phonon_percent_of_heat_carrying_phonons_scattering": 13, "tunnelling_percent_of_conductivity": 8}, "structure": {"cell": {"a": 9.162, "b": 7.866, "c": 5.701}, "sites": [["Na", "8g", 0.1776, 0.3509, 0.25], ["Ag", "4a", 0, 0, 0], ["Sb", "4c", 0, 0.7084, 0.25]], "relaxed_in": "r²SCAN+rVV10", "starting_structure": "a measured one from the Crystallography Open Database"}, "ground_state": {"method": "r²SCAN+rVV10", "program": "dft", "energy_above_hull_meV_per_atom": 0, "magnetic_order": "none"}, "notes_on_the_results": {"notes": ["The conductivity would be 16% higher without four-phonon scattering, and unchanged in the relaxation-time approximation.", "Our own correction for the longest sound waves, which phono3py's mesh samples poorly, gives 11% of the conductivity.", "The grains' walls are taken to scatter every phonon. The conductivity in grains includes 0.12 W/(m K) of tunnelling, which was calculated again with the walls' scattering added to the modes' widths. The values by axis within one grain include tunnelling.", "Tunnelling isn't calculated again for the mean values without four-phonon scattering and with one isotope of each element, but is held at 0.12 W/(m K).", "By the fitted force constants, the lowest optical mode at Γ is 49 cm⁻¹, with 77% of its kinetic energy on Ag and 18% on Sb; and the lowest mode of the waves that double the cell, at the zone-boundary point q = (1, 0, 0), is 35 cm⁻¹, moving the atoms mostly along c, with 79% of its kinetic energy on Ag and 19% on Sb. Under 40 cm⁻¹ the fit can be off by tens of cm⁻¹, and can hide a weak instability. A mode can be low because its atoms are heavy, so these shares needn't show which atom is held most loosely.", "A separate calculation of its harmonic spectrum, by frozen waves, found no imaginary mode at its own wavevectors.", "The remaining notes are on the crystal's structure and ground state.", "Learned potentials relaxed some other structures of this formula and put them higher, and DFT didn't calculate them, so one may still be lower."]}, "run_times": {"this_property": ["Drawing of randomly displaced supercells: 1 s on 4 vCPUs (AMD EPYC).", "r²SCAN+rVV10 single point, 100 runs: from 6 s (32 atoms, 2×2×2 k-mesh) to 21 s (40 atoms, 16 k-points) on 16 vCPUs (AMD EPYC), summing to 17 min.", "r²SCAN+rVV10 single point, 44 runs: from 14 s (24 atoms, 2×2×2 k-mesh) to 23 s (32 atoms, 6 k-points) on 4 vCPUs (AMD EPYC), summing to 13 min.", "r²SCAN DFPT permittivity and Born charges with their ground state (8 atoms, 120 k-points, 9×9×9 k-mesh for the density and further k-points of its own for the field's response): 2.1 min on 16 vCPUs (AMD EPYC).", "phono3py and FourPhonon, phonon Boltzmann transport with three-phonon scattering and randomly sampled four-phonon processes, after a fit of force constants to given forces (8 atoms, 1,386 three-phonon q-points): 4.5 min on 16 vCPUs (AMD EPYC).", "Together these used 7.3 vCPU-hours."]}}